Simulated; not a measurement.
{"material": "amorphous SiO₂/largely crystalline HfO₂ with an oxide layer of 50% Ce and 50% Gd", "family": "dipole layers between amorphous silica and largely crystalline hafnia", "design": {"dopant": "Ce", "codopant": "Gd", "share": 50}, "added_cations_1e14_per_cm2": {"Ce": 3.63, "Gd": 3.63}, "method": "Learned potentials made this structure. NEP89 quenched the two films, and PET-MAD relaxed them, and then, with every mass set to 25 u, melted the middle of the stack at 5000 K, held it at 3200 K for 4.5 ps, cooled it to 1400 K in 9 ps and then to 100 K, and relaxed it. r²SCAN in VASP at 420 eV (PAW, Γ point, dipole correction) then relaxed it for up to 12 steps, towards 0.12 eV/Å. Atoms tagged 0 stayed where the potentials put them, and those tagged 2 moved as one body. A threshold shift is the vacuum step of a blank, which is the same stack with a layer of HfO₂, less this stack's. The learned potential is poor for open 4f shells, so it melted Y in place of Gd, and only the DFT relaxation tells the two apart. There Gd is trivalent, with its 4f electrons held in the core, so their levels are left out of the gap. Our DFT code has no PAW file of Eu, Gd or Yb with 4f in the core, so VASP calculated these cells. The undoped ones are our DFT code's.", "check_against_measurements": "This method missed its check: for six elements, differences between mean shifts were 0.32 V off, where 0.25 was allowed and predicting no change gives 0.44. That supports a large change's direction, and not its size. The other quantities are unchecked. No measured shift was compared for Ce. Measured with Gd alone, in other stacks: about −0.35 V from a cap of unknown dose, though +0.11 V without the gate's silicon overlayer (Caraveo-Frescas et al., Applied Physics Letters, 2012).", "limits": "There is no silicon channel, gate metal or fixed charge, and the layer was put at the interface by hand. The potentials have no explicit long-range electrostatics. PET-MAD's energies favour large dipoles more than r²SCAN's do, so it probably exaggerates differences between layers. The slab's free faces can set its gap. The melt's height is fixed by an assumed volume for each oxide, which the added thickness mostly repeats.", "note": "This is one small glass. Its step scatters from glass to glass by 0.6 to 1.2 V, depending on the layer, so only the mean of many is a prediction. A state's shares are of its weight inside VASP's PAW spheres, and another division would give other shares.", "zero_of_the_shifts": "The blank only adds HfO₂ to HfO₂, which should shift nothing, yet its vacuum step lies 0.26 ± 0.05 V from that of the stack with no layer, for an unknown cause. So the zero of these shifts is unsure by about that much, and those from the blank were mostly more negative than the measured ones.", "threshold_shift_of_all_cells_V": {"mean": -0.372, "standard_error": 0.061, "cells": 125, "mean_from_the_stack_with_no_layer": -0.116}, "left_out_of_the_mean_because": "the gap was under 0.2 eV", "r2SCAN": {"vacuum_step_hafnia_less_silica_eV": -0.015, "slab_gap_eV": 0.078, "highest_filled_state_shares": {"O": 0.9, "Si": 0.0, "Hf": 0.05, "Gd": 0.01, "Ce": 0.05}, "lowest_empty_state_shares": {"O": 0.02, "Si": 0.0, "Hf": 0.0, "Gd": 0.0, "Ce": 0.98}, "threshold_shift_V": -1.776, "largest_force_left_eV_per_angstrom": 0.743, "dopants": {"Ce": {"effective_coordination_number": 4.88, "oxygen_bond_angstrom": 2.261, "share_of_its_oxygens_on_Si": 0.65, "share_of_its_oxygens_on_Hf": 0.45}, "Gd": {"effective_coordination_number": 4.63, "oxygen_bond_angstrom": 2.248, "share_of_its_oxygens_on_Si": 0.69, "share_of_its_oxygens_on_Hf": 0.38}}, "Si_O_Si_bridges": 38, "oxygens_on_one_Si": 20, "O_O_bonds": 0}, "structure_from_the_learned_potentials": {"cell_angstrom": [10.5, 10.5, 29.0], "elements": "O O Si O Si O Si O O O O Si O Si O O Si O O O O O O Si O O O O Si O O O Si Si Si O O Si O O Si O Si O O Si Si O O Si O Si Si O Si Si O O O O O O O O O O O Si O O Si Si Hf O O Hf O Hf Hf O O O O O O Hf O Hf O O O O O Hf Hf O Hf Hf O O Hf Hf O O Hf Hf Hf O O Hf O Hf O O O O O O Hf Hf O O O Hf O Hf O O O O O O O O O O O O Hf O O O Hf Hf Gd Ce O O O Gd Gd O O O Ce O O O O Gd O O O Ce O Ce", "tags": "1110001100010010101011111100111101111010010011000101000010111001101101012222221122122222112122221221112112112121112222121212112111211111211211211111111111111111111111", "positions_angstrom": [[7.468, 2.917, 10.174], [3.214, 5.439, 9.925], [2.398, 6.667, 10.646], [10.055, 2.446, 8.841], [4.059, 4.326, 5.891], [10.076, 6.903, 7.683], [4.284, 5.841, 14.749], [8.782, 2.342, 12.376], [9.13, 8.247, 5.804], [6.52, 6.773, 7.646], [8.006, 0.011, 5.736], [4.46, 9.058, 10.478], [5.602, 4.932, 5.825], [1.937, 6.441, 5.583], [1.222, 7.209, 9.603], [5.473, 0.71, 6.474], [8.885, 7.233, 14.392], [7.048, 4.171, 7.878], [10.421, 7.826, 14.523], [9.766, 10.467, 7.589], [9.35, 0.397, 10.079], [5.161, 9.428, 11.864], [5.439, 8.151, 9.586], [2.952, 1.154, 9.354], [6.956, 5.505, 10.406], [9.708, 1.143, 14.665], [3.003, 5.303, 5.045], [2.064, 6.485, 7.208], [10.016, 1.878, 13.264], [8.55, 6.514, 12.91], [1.261, 4.284, 8.603], [5.631, 6.753, 14.404], [3.913, 1.186, 6.318], [5.407, 0.382, 12.561], [7.627, 4.371, 9.479], [6.617, 1.035, 11.74], [1.552, 6.377, 11.964], [9.46, 9.825, 6.099], [9.291, 4.763, 9.627], [7.665, 1.368, 7.931], [1.809, 9.397, 5.841], [8.119, 7.89, 9.621], [6.841, 5.403, 6.823], [6.835, 9.361, 7.85], [7.7, 9.807, 16.757], [0.117, 3.726, 9.639], [6.793, 7.977, 8.705], [0.389, 10.054, 5.315], [3.007, 0.001, 5.608], [5.661, 3.558, 16.301], [3.948, 2.685, 5.599], [2.859, 4.221, 8.849], [1.074, 7.456, 8.044], [0.328, 6.162, 5.278], [9.141, 1.09, 8.605], [9.542, 6.713, 6.156], [8.068, 8.638, 14.398], [3.537, 4.511, 7.372], [3.226, 2.787, 9.683], [6.513, 3.558, 12.594], [0.446, 0.952, 12.265], [3.166, 1.264, 7.763], [1.465, 8.93, 7.403], [0.844, 3.568, 11.054], [3.275, 8.014, 10.907], [2.218, 7.992, 5.079], [0.184, 9.029, 11.311], [7.321, 2.488, 11.75], [8.254, 5.712, 6.043], [1.533, 0.608, 9.936], [6.946, 0.243, 6.98], [0.253, 0.101, 10.887], [9.803, 8.876, 23.517], [2.8, 2.379, 21.949], [8.049, 4.783, 23.944], [8.052, 0.969, 22.429], [9.798, 2.381, 21.946], [4.551, 0.969, 22.432], [4.44, 5.234, 18.576], [2.583, 2.352, 14.666], [2.8, 7.626, 21.932], [1.052, 10.021, 23.95], [5.018, 2.23, 15.774], [8.055, 10.025, 23.95], [9.802, 5.099, 22.13], [6.302, 8.878, 23.522], [6.3, 10.353, 22.14], [1.053, 6.214, 22.412], [6.34, 1.206, 18.349], [10.03, 9.089, 18.032], [4.548, 10.024, 23.955], [6.243, 6.366, 18.19], [9.807, 7.627, 21.93], [2.802, 3.632, 23.53], [6.301, 3.635, 23.525], [8.049, 2.339, 23.901], [2.791, 2.623, 19.83], [9.8, 3.633, 23.528], [9.803, 10.353, 22.134], [8.131, 6.438, 20.288], [4.512, 0.141, 18.329], [3.863, 0.729, 14.858], [4.553, 2.337, 23.906], [9.929, 6.312, 18.186], [6.484, 7.569, 19.82], [1.052, 0.968, 22.428], [9.682, 2.624, 19.744], [0.944, 8.917, 20.1], [1.051, 7.578, 23.888], [9.826, 7.712, 19.686], [1.052, 4.777, 23.946], [1.086, 5.054, 18.332], [2.756, 1.338, 18.258], [4.534, 6.688, 20.216], [6.302, 5.1, 22.124], [8.054, 7.584, 23.883], [6.297, 2.38, 21.945], [2.803, 5.097, 22.132], [2.614, 7.716, 19.842], [8.052, 6.218, 22.41], [9.936, 3.654, 17.865], [4.553, 4.781, 23.946], [0.976, 0.402, 16.58], [2.801, 8.875, 23.52], [4.591, 3.9, 20.147], [7.944, 10.426, 18.633], [1.047, 2.334, 23.902], [1.04, 6.392, 20.243], [5.804, 9.212, 18.939], [7.962, 3.719, 19.547], [6.303, 7.63, 21.931], [4.532, 10.062, 16.422], [1.086, 1.207, 20.274], [1.242, 4.455, 16.332], [7.978, 1.272, 20.352], [0.957, 3.719, 19.908], [4.555, 7.584, 23.883], [4.116, 1.367, 12.738], [6.26, 2.624, 19.799], [2.801, 10.352, 22.136], [2.744, 6.456, 18.275], [4.506, 1.256, 20.253], [4.552, 6.216, 22.411], [1.089, 10.425, 18.638], [1.91, 7.967, 13.668], [2.429, 3.27, 12.778], [7.179, 3.954, 15.909], [8.485, 6.354, 15.68], [2.968, 9.339, 18.742], [6.354, 5.586, 12.572], [9.697, 9.707, 15.822], [5.689, 10.456, 14.099], [9.667, 1.084, 18.443], [4.64, 4.903, 16.085], [9.538, 7.128, 10.964], [2.882, 3.957, 18.299], [8.138, 8.89, 19.89], [4.004, 10.484, 9.822], [4.098, 4.912, 13.379], [6.2, 8.804, 15.498], [0.402, 3.175, 13.72], [3.054, 6.81, 14.997], [5.746, 3.704, 17.954], [8.145, 5.098, 17.511], [2.651, 9.841, 14.181], [0.769, 2.542, 16.07]]}, "structure_after_r2SCAN": {"cell_angstrom": [10.5, 10.5, 29.0], "elements": "O O Si O Si O Si O O O O Si O Si O O Si O O O O O O Si O O O O Si O O O Si Si Si O O Si O O Si O Si O O Si Si O O Si O Si Si O Si Si O O O O O O O O O O O Si O O Si Si Hf O O Hf O Hf Hf O O O O O O Hf O Hf O O O O O Hf Hf O Hf Hf O O Hf Hf O O Hf Hf Hf O O Hf O Hf O O O O O O Hf Hf O O O Hf O Hf O O O O O O O O O O O O Hf O O O Hf Hf Gd Ce O O O Gd Gd O O O Ce O O O O Gd O O O Ce O Ce", "tags": "1110001100010010101011111100111101111010010011000101000010111001101101012222221122122222112122221221112112112121112222121212112111211111211211211111111111111111111111", "positions_angstrom": [[7.306, 3.001, 10.094], [3.093, 5.41, 9.944], [2.295, 6.653, 10.657], [10.055, 2.446, 8.841], [4.059, 4.326, 5.891], [10.076, 6.903, 7.683], [3.924, 6.075, 14.479], [8.605, 2.577, 12.213], [9.13, 8.247, 5.804], [6.52, 6.773, 7.646], [8.006, 0.011, 5.736], [4.406, 9.018, 10.468], [5.602, 4.932, 5.825], [1.937, 6.441, 5.583], [1.181, 7.27, 9.603], [5.473, 0.71, 6.474], [8.467, 7.622, 14.188], [7.048, 4.171, 7.878], [10.015, 8.142, 14.312], [9.766, 10.467, 7.589], [9.267, 0.386, 10.07], [5.069, 9.51, 11.824], [5.442, 8.133, 9.608], [2.88, 1.128, 9.343], [6.98, 5.644, 10.3], [9.362, 1.498, 14.536], [3.003, 5.303, 5.045], [2.064, 6.485, 7.208], [9.814, 2.113, 13.128], [8.294, 6.722, 12.763], [1.215, 4.305, 8.493], [5.24, 6.988, 14.112], [3.913, 1.186, 6.318], [5.188, 0.517, 12.454], [7.591, 4.433, 9.436], [6.433, 1.168, 11.68], [1.289, 6.413, 11.884], [9.46, 9.825, 6.099], [9.255, 4.804, 9.556], [7.665, 1.368, 7.931], [1.809, 9.397, 5.841], [8.156, 7.944, 9.591], [6.841, 5.403, 6.823], [6.835, 9.361, 7.85], [7.309, 10.052, 16.558], [0.069, 3.78, 9.539], [6.793, 7.977, 8.705], [0.389, 10.054, 5.315], [3.007, 0.001, 5.608], [5.362, 3.863, 16.022], [3.948, 2.685, 5.599], [2.804, 4.21, 8.817], [1.074, 7.456, 8.044], [0.328, 6.162, 5.278], [9.141, 1.09, 8.605], [9.542, 6.713, 6.156], [7.658, 9.015, 14.001], [3.537, 4.511, 7.372], [3.129, 2.778, 9.657], [6.245, 3.708, 12.453], [0.24, 1.083, 12.22], [3.166, 1.264, 7.763], [1.465, 8.93, 7.403], [0.779, 3.68, 10.956], [3.279, 7.912, 10.95], [2.218, 7.992, 5.079], [0.121, 9.065, 11.334], [7.104, 2.628, 11.67], [8.254, 5.712, 6.043], [1.446, 0.632, 9.948], [6.946, 0.243, 6.98], [0.162, 0.145, 10.898], [9.357, 9.234, 23.167], [2.353, 2.737, 21.598], [7.602, 5.141, 23.594], [7.606, 1.327, 22.078], [9.351, 2.739, 21.595], [4.104, 1.327, 22.082], [4.003, 5.588, 18.222], [2.359, 2.552, 14.506], [2.354, 7.985, 21.582], [0.605, 10.379, 23.599], [4.763, 2.487, 15.548], [7.608, 10.383, 23.599], [9.355, 5.458, 21.779], [5.856, 9.236, 23.171], [5.854, 10.712, 21.789], [0.607, 6.573, 22.062], [5.899, 1.593, 18.046], [9.7, 9.362, 17.766], [4.102, 10.383, 23.604], [5.76, 6.81, 17.799], [9.36, 7.985, 21.579], [2.356, 3.99, 23.18], [5.854, 3.994, 23.175], [7.603, 2.697, 23.551], [2.367, 3.001, 19.509], [9.353, 3.992, 23.177], [9.356, 10.712, 21.783], [7.667, 6.779, 19.904], [4.09, 0.513, 18.098], [3.599, 0.946, 14.719], [4.106, 2.695, 23.555], [9.502, 6.64, 17.877], [6.043, 7.937, 19.503], [0.605, 1.326, 22.077], [9.298, 2.92, 19.424], [0.533, 9.244, 19.829], [0.605, 7.937, 23.537], [9.41, 8.053, 19.386], [0.605, 5.135, 23.595], [0.666, 5.409, 18.026], [2.341, 1.707, 17.954], [4.1, 7.021, 19.864], [5.855, 5.459, 21.774], [7.608, 7.943, 23.533], [5.85, 2.738, 21.594], [2.357, 5.456, 21.781], [2.185, 8.039, 19.532], [7.606, 6.576, 22.06], [9.533, 3.976, 17.594], [4.106, 5.14, 23.595], [0.695, 0.607, 16.325], [2.355, 9.234, 23.169], [4.152, 4.256, 19.78], [7.461, 10.803, 18.384], [0.601, 2.692, 23.552], [0.609, 6.73, 19.898], [5.404, 9.639, 18.731], [7.562, 4.052, 19.253], [5.857, 7.988, 21.581], [4.141, 10.274, 16.247], [0.627, 1.573, 19.939], [0.74, 4.802, 16.016], [7.552, 1.639, 20.019], [0.549, 4.066, 19.583], [4.108, 7.942, 23.533], [3.876, 1.506, 12.493], [5.838, 3.0, 19.497], [2.355, 10.71, 21.786], [2.313, 6.801, 17.94], [4.079, 1.631, 19.934], [4.105, 6.574, 22.06], [0.705, 10.721, 18.382], [1.562, 8.24, 13.5], [2.279, 3.417, 12.651], [6.85, 4.324, 15.592], [7.866, 6.951, 15.519], [2.591, 9.712, 18.551], [6.12, 5.778, 12.397], [9.306, 10.042, 15.631], [5.394, 10.689, 14.018], [9.25, 1.384, 18.094], [4.266, 5.146, 15.803], [9.464, 7.092, 10.959], [2.452, 4.308, 17.944], [7.724, 9.224, 19.557], [3.864, 10.379, 9.751], [3.779, 5.129, 13.108], [5.875, 8.917, 15.378], [0.248, 3.383, 13.541], [2.667, 6.98, 14.789], [5.43, 4.107, 17.665], [7.719, 5.426, 17.336], [2.439, 10.086, 13.916], [0.515, 2.791, 15.949]]}, "run_times": ["melt and quench of 2 cells with the learned potential PET-MAD, 64 runs (166 atoms): 2,301 to 6,951 s each on 4 vCPUs (AMD EPYC, Intel Xeon).", "r²SCAN relaxation in VASP, 128 runs (166 atoms): 1,410 to 22,341 s each on 16 vCPUs (AMD EPYC, Intel Xeon).", "HSE06 single point in VASP, 4 runs (166 atoms): 1,555 to 2,785 s each on 16 vCPUs (AMD EPYC, Intel Xeon)."]}